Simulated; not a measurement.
{"material": "amorphous Ti₆₂N₂₆Zn₁₂", "family": "amorphous metals", "design": {"base": "Ti", "second": "Zn", "second_percent": 12, "third": "N", "third_percent": 26, "fourth": null, "fourth_percent": 0}, "nominal_atomic_percent": {"N": 26.0, "Ti": 62.0, "Zn": 12.0}, "method": "One cell of this glass, which learned potentials quenched from the melt and DFT then relaxed. One cell's values scatter about the glass's. Where there is nitrogen, springs keep its atoms from pairing while a cell is hot, so a real melt might lose that nitrogen as gas. So fast a quench leaves more disorder than a real glass has, and the composition may really crystallise or unmix. VASP then calculated the cells in r²SCAN at one k-point, without spin. A cell counts as relaxed if no force is over 0.15 eV/Å. For the moduli, our DFT code relaxed the atoms of this cell further, to a tolerance of 0.01 eV/Å, in r²SCAN at one k-point, at VASP's volume and with spin treated as in VASP. Atoms moved by up to 1.51 Å, so the moduli are of a slightly different structure from the other values'. Our DFT code then relaxed the atoms again under each of six strains, at ±1%. A cell gives no moduli if an atom then moves by over 0.15 Å. One k-point is coarse for a metal, so a finer mesh could move the moduli either way. The moduli are Voigt's averages, an upper bound. Neighbours are counted within the mean of their solid-angle shells (but within 0.4 Å of the sum of their covalent radii for a pair with N), and their means are over the atoms. The mean bond length averages each kind of bond's median. The formation energy is from the elements' crystals and molecules, whose runs had their own cutoff and k-meshes, with no correction.", "check_against_measurements": {"summary": "Against measurements on amorphous metals, this method's mean error, and its root-mean-square error in a change, were: density 3% high and 9% (31 cases); Young's modulus 9% low and 17% (58 cases, and 2 with no value). Over amorphous materials of all sorts, they were 1% high and 2% for 50 bond lengths, and 1% high and 13% for 53 coordination numbers. No formation energy or thermal conductivity was compared. Magnetisations were compared almost only for alloys rich in Fe, Co and Ni. The spins start parallel, so a dilute alloy can keep a moment here and really be no ferromagnet, as Co₄₅Y₅₅ did, with 0.12 T. Moduli for which DFT relaxed the atoms under strain, as here, weren't compared with measurements. In those that were, a learned potential proposed how the atoms shift, which relaxes them less fully, and so gives stiffer values. So this record's method is probably further below measured moduli, on average, than that comparison shows.", "properties": {"density": {"bar": "missed, with an error in a change of 9%, against a bar of 5.5% and 80% for predicting no change", "least_change_taken_as_resolved": "10%"}, "Young's modulus": {"bar": "unchecked", "least_change_taken_as_resolved": "22%"}}}, "atoms_in_the_cell": {"N": 26, "Ti": 62, "Zn": 12}, "density_g_per_cm3": 5.05, "youngs_modulus_gpa": 123.533, "mean_coordination": 10.6, "mean_bond_length_angstrom": 2.674, "formation_energy_ev_per_atom": -0.872, "bulk_modulus_gpa": 130.662, "shear_modulus_gpa": 46.011, "failures": [], "structure_from_the_learned_potential": {"cubic_cell_side_angstrom": 11.076, "positions_angstrom": {"N": [[5.648, 5.861, 8.479], [0.998, 3.155, 6.478], [0.512, 0.546, 5.689], [10.879, 10.817, 8.399], [1.496, 10.214, 3.424], [5.206, 0.522, 10.073], [4.319, 2.171, 7.303], [0.731, 5.784, 6.824], [7.942, 6.968, 6.978], [5.206, 9.016, 0.093], [9.686, 2.304, 7.865], [9.71, 9.684, 4.609], [8.827, 9.215, 10.369], [3.828, 2.135, 4.259], [10.229, 2.825, 10.951], [1.419, 1.773, 9.644], [7.105, 1.016, 6.797], [10.435, 8.038, 8.045], [7.039, 8.023, 3.769], [8.517, 9.785, 6.98], [6.358, 8.811, 8.714], [7.164, 2.114, 2.005], [4.384, 6.064, 10.836], [0.265, 10.747, 0.013], [4.284, 7.378, 2.495], [6.802, 3.432, 8.462]], "Ti": [[8.948, 7.685, 0.615], [10.582, 9.674, 6.661], [6.068, 9.636, 4.559], [8.269, 0.078, 5.275], [5.161, 4.052, 7.34], [10.523, 6.014, 3.168], [2.59, 5.212, 10.736], [9.006, 1.905, 1.151], [8.154, 2.569, 3.791], [0.673, 3.605, 9.881], [2.747, 2.214, 5.959], [5.929, 7.312, 10.099], [9.509, 10.446, 0.789], [5.5, 4.355, 10.002], [6.344, 4.473, 4.722], [5.979, 1.509, 8.43], [9.956, 6.714, 6.631], [1.775, 10.85, 9.627], [1.953, 10.438, 5.389], [5.48, 1.608, 5.537], [4.543, 9.679, 9.246], [3.607, 4.11, 4.088], [7.181, 0.181, 2.396], [10.373, 2.109, 5.693], [0.977, 1.61, 0.727], [4.884, 5.486, 1.745], [1.65, 4.3, 2.067], [0.24, 8.551, 3.963], [7.588, 5.372, 8.094], [8.63, 9.085, 2.998], [8.38, 8.37, 8.458], [0.936, 4.651, 5.068], [0.773, 6.684, 8.63], [2.491, 1.086, 3.088], [10.673, 9.285, 9.604], [1.775, 7.27, 5.829], [7.337, 4.027, 1.53], [2.395, 6.532, 3.122], [4.065, 10.844, 0.575], [2.178, 4.489, 7.638], [10.521, 4.175, 7.539], [10.735, 0.17, 3.703], [10.094, 4.514, 0.943], [6.173, 1.779, 0.2], [3.218, 9.011, 3.317], [6.909, 10.077, 10.435], [8.479, 3.132, 9.634], [8.206, 8.35, 5.517], [7.78, 6.347, 2.979], [8.857, 0.493, 7.933], [3.738, 6.538, 8.743], [3.698, 7.81, 0.657], [5.986, 7.366, 7.219], [3.424, 1.972, 9.364], [5.269, 7.036, 4.193], [0.749, 1.421, 7.649], [10.473, 1.128, 9.895], [6.516, 10.16, 7.187], [6.029, 8.521, 1.936], [5.356, 2.409, 2.889], [1.308, 9.824, 1.41], [7.877, 2.865, 6.779]], "Zn": [[10.8, 2.892, 3.116], [3.688, 0.068, 7.296], [4.743, 10.967, 2.982], [7.715, 5.67, 10.839], [4.085, 8.751, 6.059], [1.989, 8.325, 10.121], [3.67, 2.923, 0.883], [3.869, 5.828, 5.969], [2.319, 8.917, 7.762], [9.767, 5.647, 9.619], [9.113, 4.655, 5.08], [0.679, 6.921, 0.838]]}}, "structure_relaxed_by_dft": {"cubic_cell_side_angstrom": 11.062, "positions_angstrom": {"N": [[5.712, 5.811, 8.532], [0.995, 3.139, 6.462], [0.328, 0.42, 5.743], [10.834, 10.777, 8.393], [1.437, 10.235, 3.418], [5.219, 0.46, 10.095], [4.364, 2.131, 7.399], [0.707, 5.784, 6.717], [7.946, 6.956, 6.967], [5.185, 8.988, 0.087], [9.7, 2.294, 7.886], [9.627, 9.67, 4.589], [8.802, 9.211, 10.311], [4.222, 2.555, 4.457], [10.31, 2.774, 10.976], [1.41, 1.76, 9.561], [7.119, 1.009, 6.844], [10.404, 8.039, 8.012], [6.922, 8.003, 3.77], [8.501, 9.767, 6.959], [6.35, 8.791, 8.736], [7.239, 2.099, 2.063], [4.454, 6.019, 10.832], [0.272, 10.706, 11.028], [4.177, 7.367, 2.488], [6.854, 3.397, 8.51]], "Ti": [[8.994, 7.689, 0.659], [10.531, 9.671, 6.621], [6.035, 9.718, 4.495], [8.217, 0.099, 5.273], [5.187, 4.013, 7.451], [10.208, 6.171, 3.118], [2.672, 5.173, 10.668], [9.036, 1.85, 1.142], [8.28, 2.698, 3.766], [0.728, 3.593, 9.86], [2.874, 2.431, 5.967], [5.985, 7.248, 10.144], [9.486, 10.367, 0.776], [5.617, 4.307, 10.071], [6.112, 4.372, 4.717], [5.988, 1.477, 8.485], [9.959, 6.738, 6.544], [1.784, 10.814, 9.559], [1.96, 10.615, 5.334], [5.513, 1.464, 5.605], [4.537, 9.686, 9.28], [3.426, 4.303, 3.978], [7.144, 0.164, 2.427], [10.379, 2.121, 5.654], [1.046, 1.563, 0.676], [4.84, 5.454, 1.798], [1.739, 4.214, 1.922], [0.179, 8.5, 3.971], [7.662, 5.363, 8.1], [8.557, 9.048, 2.995], [8.368, 8.329, 8.456], [0.796, 4.641, 4.944], [0.815, 6.741, 8.475], [2.381, 1.233, 3.073], [10.674, 9.231, 9.604], [1.878, 7.221, 5.701], [7.422, 3.991, 1.482], [2.228, 6.566, 2.957], [4.014, 10.827, 0.604], [2.139, 4.53, 7.548], [10.463, 4.179, 7.475], [10.67, 0.121, 3.695], [10.16, 4.41, 1.05], [6.224, 1.695, 0.251], [3.149, 9.02, 3.328], [6.903, 10.03, 10.427], [8.525, 3.195, 9.7], [8.148, 8.343, 5.493], [7.59, 6.287, 3.002], [8.846, 0.474, 7.941], [3.772, 6.46, 8.754], [3.68, 7.769, 0.633], [5.946, 7.346, 7.271], [3.478, 1.948, 9.448], [5.155, 7.056, 4.217], [0.784, 1.349, 7.552], [10.459, 1.111, 9.862], [6.498, 10.122, 7.177], [5.928, 8.579, 1.945], [5.421, 2.494, 2.888], [1.226, 9.756, 1.425], [7.851, 2.849, 6.771]], "Zn": [[10.963, 2.718, 3.069], [3.611, 0.135, 7.318], [4.628, 0.028, 3.008], [7.865, 5.646, 10.808], [4.101, 8.879, 6.024], [2.011, 8.295, 10.074], [3.716, 2.834, 0.902], [3.94, 5.761, 6.046], [2.354, 8.882, 7.705], [9.934, 5.666, 9.674], [8.876, 4.754, 5.195], [0.599, 6.805, 0.652]]}}, "run_times": ["tight r²SCAN relaxation in our DFT code, 6 runs (100 atoms): 33 to 120 s each on 16 vCPUs (AMD EPYC, Intel Xeon).", "r²SCAN relaxations in our DFT code at a strain of each sign, 27 runs (100 atoms): 54 to 164 s each on 16 vCPUs (AMD EPYC, Intel Xeon)."]}